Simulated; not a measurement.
{"formula": "NaZrVO5", "space_group": "C2/c", "property": "effective masses", "method": {"name": "r²SCAN without spin–orbit coupling or phonons, as the bare bands' conductivity masses, averaged over each edge's carriers at 300 K", "program": "The DFT code and BoltzTraP2 26.3.1", "known_error": "In our tests against HSE06 with spin–orbit coupling, r²SCAN's mean masses were 8% off for the electrons of 12 semiconductors and 13% off for the holes of nine, which were mostly too light."}, "notes": ["A carrier's mass is the harmonic mean over directions.", "The distance to the next band is the least at one k-point, among the states within 0.1 eV of the edge.", "Coordinates of k are in the reciprocal axes of the conventional cell.", "The remaining notes are on the crystal's structure and ground state.", "In a chromate or an alkali metal's vanadate, the gap in r²SCAN can be too wide, as four were by 15 to 23% in our tests."], "values": {"electron_mass_mₑ": 1.5, "electron_masses_by_direction_mₑ": {"at 17° from the normal to the bc plane": 1.1, "along b": 1.5, "at 17° from c": 3.1}, "electron_density_of_states_mass_mₑ": 2.0, "effective_density_of_conduction_states_at_300_K_per_cm3": 7.1e+19, "conduction_bottom_at": "zone-boundary point k = (0, 1, 0)", "distance_to_the_next_conduction_band_eV": 0.13, "hole_mass_mₑ": 0.96, "hole_masses_by_direction_mₑ": {"along c": 0.33, "along b": 20, "normal to the bc plane": 29}, "hole_density_of_states_mass_mₑ": 3.9, "effective_density_of_valence_states_at_300_K_per_cm3": 1.9e+20, "valence_top_at": "zone-boundary point k = (0, 1, 0)", "distance_to_the_next_valence_band_eV": 0.33}, "structure": {"cell": {"a": 7.123, "b": 9.081, "c": 7.554, "beta": 113.98}, "sites": [["Na", "4e", 0, 0.3245, 0.25], ["Zr", "4a", 0, 0, 0], ["V", "4e", 0, 0.6742, 0.25], ["O", "4e", 0, 0.0756, 0.25], ["O", "8f", 0.0955, 0.2155, 0.6218], ["O", "8f", 0.1849, 0.4393, 0.9045]], "relaxed_in": "r²SCAN", "starting_structure": "a calculated one from the Alexandria database"}, "ground_state": {"method": "r²SCAN", "program": "dft", "energy_above_hull_meV_per_atom": 31, "magnetic_order": "none"}, "run_times": {"this_property": ["r²SCAN single point with band energies, 5 runs (16 atoms, 45 k-points): from 9 s (bands at 288 k-points) to 46 s (bands at 320 k-points) on 16 vCPUs, summing to 2.0 min.", "BoltzTraP2, band interpolation and Boltzmann transport (16 atoms, 7 bands, 586 irreducible k-points): 8 s on 4 vCPUs (AMD EPYC).", "Together these used 33 vCPU-minutes."]}}